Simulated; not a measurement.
{"material": "Os(0001) on Al₂O₃(100) (β-gallia structure)", "family": "metal films on oxides and halides", "design": {"metal": "Os(0001)", "substrate": "theta-Al2O3(100)"}, "interface": "Os(0001) on Al₂O₃(100) (β-gallia structure)", "metal_structure": "hcp", "model": "A clean film on a clean face, at 0 K. It is strained to a common cell with at least six of its atoms to a layer, and never to a smaller one or a multiple of that, even where the two lattices match, so it usually meets the face at many different sites. The work of adhesion is the work to part them, or twice the metal's surface energy if that is less. The contact angle follows from it by the Young–Dupré equation.", "method": "r²SCAN+rVV10 with PAW at 450 eV, in the DFT code. The learned potential PET-MAD searched for the face's reconstruction and the film's placing, and DFT relaxed the lowest that it found, with the ceramic's lower half held and the film's outer layers rigid. There is no dipole correction. Each material's crystal and surface energy, and an insulator's band edges, were calculated once beforehand, and aren't among this design's timed runs.", "check_against_measurements": {"summary": "The work of adhesion was compared with published wetting, mostly read at second hand (Harding 1970, Ogino 1973, Li 1992, Gladkikh 2015, and others). Nearly all is of liquid drops, whose works were divided by 0.78, the median ratio of the liquids' measured tensions to the calculated surface energies. On 46 pairs, changes were 0.73 J/m² off, against 0.84 for predicting none, but changes of substrate alone were no better than predicting none, and Fe, Co and Ni on silica came out about 1 J/m² too low. So the least change is supported only for a change of metal. A single contact angle, fitted to all pairs, does better, at 0.60. Pairs that reacted in the laboratory were left out, though some are allowed here, such as Ti on MgO. The angle was not scored, and the height and the barrier are unchecked. Three pairs that were found later, on Y₂O₃ and BaTiO₃, were missed by 0.4 to 0.6 J/m², and leave those figures nearly as they are. Only 16 of the listed crystals were compared, so the rest are unchecked, as are films of Sb, Bi and compounds.", "properties": {"work of adhesion": {"bar": "missed, with an error in a change of 0.73 J/m² where at most 0.45 was allowed, and 73% of signs right where 80% were needed", "least_change_taken_as_resolved": "0.8 J/m²"}}, "failed": {"a work of adhesion's change between two substrates": "an error in a change of 0.68 J/m², against a bar of 0.45 and 0.60 for predicting no change"}}, "known_limit": "The work to part is the strained film's, while the metal's surface energy is the unstrained one. The contact angle, the cap on the work of adhesion and any interface energy therefore mix the two, and may be biased where the strain changes the film's area by over 5%, as it does in this cell. The size of that bias wasn't calculated.", "work_of_adhesion_J_per_m2": 0.76, "work_to_part_J_per_m2": 0.76, "work_to_part_before_sides_relax_J_per_m2": 1.12, "work_to_part_by_PET_MAD_J_per_m2": 0.24, "given_back_as_sides_relax_J_per_m2": {"film": 0.1, "ceramic": 0.27}, "contact_angle_degrees": 142, "metal_surface_energy_J_per_m2": 3.64, "ceramic_surface_energy_mean_of_both_faces_J_per_m2": 1.01, "first_layer_above_highest_ceramic_atom_angstrom": 2.38, "first_layer_to_nearest_ceramic_atom": {"Os–O": {"least_angstrom": 2.36, "mean_angstrom": 2.63, "film_atoms": 12, "film_atoms_near_the_least": 9, "near_means_within_angstrom": 0.35}, "Os–Al": {"least_angstrom": 2.63, "mean_angstrom": 3.07, "film_atoms": 12, "film_atoms_near_the_least": 6, "near_means_within_angstrom": 0.35}}, "in_the_top_angstrom_of_a_cell_of_the_bare_face": "2 O and 2 Al", "area_angstrom2": 81.5, "film_principal_strains": [0.0276, 0.0237], "angle_as_laid_between_film_shortest_in_plane_bond_and_face_shortest_repeat_degrees": 30.1, "k_mesh": [5, 2, 1], "electron_barrier_with_HSE06_edges_eV": 2.52, "ceramic_HSE06_gap_on_its_mesh_eV": 6.62, "barrier_range_over_the_middle_atoms_eV": 0.32, "barrier_definition": "The bulk's HSE06 conduction edge, lined up on the electrostatic potential at the slab's middle atoms, less the slab's r²SCAN+rVV10 Fermi level. The range is the span of those atoms' line-ups. That span is between single sites of a thin, relaxed slab, and isn't the mean's error. In 173 test designs the innermost atoms alone moved the mean by at most about 0.25 eV.", "bulk_HSE06_and_r2SCAN_edges_seconds_on_16_CPUs": 48, "crystals": ["Al₂O₃ is indexed in C2/m, with a = 11.780 Å, b = 2.905 Å, c = 5.611 Å, β = 104.1°, as DFT relaxed it. It started from the Crystallography Open Database's entry 1200005, which PET-MAD relaxed first."], "structure_relaxed_by_PET_MAD": {"cell_angstrom": [[0.0, 5.611, 0.0], [-14.524, 0.0, 0.0], [0.0, 0.0, 29.581]], "elements": ["O", "O", "O", "O", "O", "O", "O", "O", "O", "O", "Al", "Al", "Al", "Al", "Al", "Al", "Al", "Al", "Al", "Al", "O", "O", "O", "O", "O", "O", "O", "O", "O", "O", "Al", "Al", "Al", "Al", "Al", "Al", "Al", "Al", "Al", "Al", "O", "O", "O", "O", "O", "O", "O", "O", "O", "O", "O", "O", "O", "O", "O", "O", "O", "O", "O", "O", "Al", "Al", "Al", "Al", "Al", "Al", "Al", "Al", "Al", "Al", "O", "O", "O", "O", "O", "O", "O", "O", "O", "O", "Al", "Al", "Al", "Al", "Al", "Al", "Al", "Al", "Al", "Al", "O", "O", "O", "O", "O", "O", "O", "O", "O", "O", "Os", "Os", "Os", "Os", "Os", "Os", "Os", "Os", "Os", "Os", "Os", "Os", "Os", "Os", "Os", "Os", "Os", "Os", "Os", "Os", "Os", "Os", "Os", "Os", "Os", "Os", "Os", "Os", "Os", "Os", "Os", "Os", "Os", "Os", "Os", "Os", "Os", "Os", "Os", "Os", "Os", "Os", "Os", "Os", "Os", "Os", "Os", "Os"], "positions_angstrom": [[-11.619, 2.686, 5.5], [-8.714, 2.686, 5.5], [-5.81, 2.686, 5.5], [-2.905, 2.686, 5.5], [0.0, 2.686, 5.5], [-11.619, 0.238, 5.529], [-8.714, 0.238, 5.529], [-5.81, 0.238, 5.529], [-2.905, 0.238, 5.529], [0.0, 0.238, 5.529], [-10.167, 1.467, 5.748], [-7.262, 1.467, 5.748], [-4.357, 1.467, 5.748], [-1.452, 1.467, 5.748], [-13.072, 1.467, 5.748], [-11.62, 4.261, 6.349], [-8.715, 4.261, 6.349], [-5.81, 4.261, 6.349], [-2.905, 4.261, 6.349], [-0.0, 4.261, 6.349], [-10.167, 4.24, 7.364], [-7.262, 4.24, 7.364], [-4.357, 4.24, 7.364], [-1.453, 4.24, 7.364], [-13.072, 4.24, 7.364], [-10.167, 1.496, 7.562], [-7.262, 1.496, 7.562], [-4.357, 1.496, 7.562], [-1.453, 1.496, 7.562], [-13.072, 1.496, 7.562], [-11.62, 1.459, 8.522], [-8.715, 1.459, 8.522], [-5.81, 1.459, 8.522], [-2.905, 1.459, 8.522], [-0.0, 1.459, 8.522], [-10.167, 4.338, 9.262], [-7.262, 4.338, 9.262], [-4.357, 4.338, 9.262], [-1.452, 4.338, 9.262], [-13.072, 4.338, 9.262], [-11.619, 5.516, 9.298], [-8.714, 5.516, 9.298], [-5.81, 5.516, 9.298], [-2.905, 5.516, 9.298], [0.0, 5.516, 9.298], [-11.619, 2.982, 9.436], [-8.714, 2.982, 9.436], [-5.81, 2.982, 9.436], [-2.905, 2.982, 9.436], [0.0, 2.982, 9.436], [-10.164, 4.168, 11.212], [-7.272, 4.162, 11.209], [-4.362, 4.166, 11.213], [-1.448, 4.166, 11.213], [-13.059, 4.162, 11.209], [-10.162, 1.642, 11.324], [-7.27, 1.64, 11.338], [-4.361, 1.646, 11.338], [-1.448, 1.646, 11.339], [-13.057, 1.641, 11.336], [-11.612, 2.819, 11.354], [-8.715, 2.819, 11.354], [-5.813, 2.817, 11.357], [-2.904, 2.822, 11.359], [0.007, 2.816, 11.356], [-10.159, 0.091, 12.121], [-7.276, 0.08, 12.123], [-4.363, 0.089, 12.126], [-1.444, 0.088, 12.126], [-13.048, 0.08, 12.12], [-11.598, 0.056, 13.129], [-8.723, 0.053, 13.135], [-5.828, 0.042, 13.11], [-2.906, 0.061, 13.109], [0.024, 0.043, 13.102], [-11.598, 2.916, 13.264], [-8.723, 2.914, 13.265], [-5.828, 2.909, 13.259], [-2.907, 2.938, 13.26], [0.024, 2.905, 13.255], [-10.161, 2.926, 14.257], [-7.272, 2.852, 14.243], [-4.367, 2.912, 14.231], [-1.441, 2.903, 14.222], [-13.054, 2.859, 14.236], [-11.611, 0.075, 14.994], [-8.716, 0.078, 15.005], [-5.818, 0.069, 14.959], [-2.901, 0.101, 14.959], [0.014, 0.07, 14.948], [-10.156, 1.386, 15.141], [-7.28, 1.274, 15.112], [-4.392, 1.346, 15.053], [-1.419, 1.332, 15.04], [-13.043, 1.283, 15.102], [-10.16, 4.49, 15.172], [-7.3, 4.384, 15.136], [-4.378, 4.474, 15.105], [-1.43, 4.462, 15.089], [-13.025, 4.398, 15.114], [-14.978, 4.924, 17.727], [-14.964, 7.753, 17.746], [-17.347, 6.383, 17.77], [-19.718, 4.936, 17.709], [-17.347, 9.163, 17.776], [-19.731, 7.737, 17.724], [-22.137, 6.433, 17.647], [-24.611, 4.876, 17.614], [-22.145, 9.244, 17.659], [-24.62, 7.687, 17.637], [-27.073, 6.438, 17.661], [-27.076, 9.225, 17.681], [-14.123, 6.346, 19.773], [-14.11, 9.16, 19.78], [-16.53, 7.786, 19.822], [-18.972, 6.349, 19.794], [-16.547, 4.973, 19.814], [-18.964, 9.147, 19.804], [-21.386, 7.8, 19.751], [-23.799, 6.335, 19.71], [-21.379, 4.991, 19.74], [-23.803, 9.145, 19.714], [-26.219, 7.788, 19.731], [-26.22, 4.99, 19.725], [-14.926, 4.965, 21.926], [-14.926, 7.77, 21.926], [-17.347, 6.367, 21.926], [-19.768, 4.965, 21.926], [-17.347, 9.173, 21.926], [-19.768, 7.77, 21.926], [-22.188, 6.367, 21.926], [-24.609, 4.965, 21.926], [-22.188, 9.173, 21.926], [-24.609, 7.77, 21.926], [-27.03, 6.367, 21.926], [-27.03, 9.173, 21.926], [-14.119, 6.368, 24.081], [-14.119, 9.173, 24.081], [-16.54, 7.77, 24.081], [-18.961, 6.368, 24.081], [-16.54, 4.965, 24.081], [-18.961, 9.173, 24.081], [-21.381, 7.77, 24.081], [-23.802, 6.368, 24.081], [-21.381, 4.965, 24.081], [-23.802, 9.173, 24.081], [-26.223, 7.77, 24.081], [-26.223, 4.965, 24.081]]}, "structure_relaxed_by_DFT": {"cell_angstrom": [[0.0, 5.611, 0.0], [-14.524, 0.0, 0.0], [0.0, 0.0, 29.581]], "elements": ["O", "O", "O", "O", "O", "O", "O", "O", "O", "O", "Al", "Al", "Al", "Al", "Al", "Al", "Al", "Al", "Al", "Al", "O", "O", "O", "O", "O", "O", "O", "O", "O", "O", "Al", "Al", "Al", "Al", "Al", "Al", "Al", "Al", "Al", "Al", "O", "O", "O", "O", "O", "O", "O", "O", "O", "O", "O", "O", "O", "O", "O", "O", "O", "O", "O", "O", "Al", "Al", "Al", "Al", "Al", "Al", "Al", "Al", "Al", "Al", "O", "O", "O", "O", "O", "O", "O", "O", "O", "O", "Al", "Al", "Al", "Al", "Al", "Al", "Al", "Al", "Al", "Al", "O", "O", "O", "O", "O", "O", "O", "O", "O", "O", "Os", "Os", "Os", "Os", "Os", "Os", "Os", "Os", "Os", "Os", "Os", "Os", "Os", "Os", "Os", "Os", "Os", "Os", "Os", "Os", "Os", "Os", "Os", "Os", "Os", "Os", "Os", "Os", "Os", "Os", "Os", "Os", "Os", "Os", "Os", "Os", "Os", "Os", "Os", "Os", "Os", "Os", "Os", "Os", "Os", "Os", "Os", "Os"], "positions_angstrom": [[-11.619, 2.686, 5.5], [-8.714, 2.686, 5.5], [-5.81, 2.686, 5.5], [-2.905, 2.686, 5.5], [0.0, 2.686, 5.5], [-11.619, 0.238, 5.529], [-8.714, 0.238, 5.529], [-5.81, 0.238, 5.529], [-2.905, 0.238, 5.529], [0.0, 0.238, 5.529], [-10.167, 1.467, 5.748], [-7.262, 1.467, 5.748], [-4.357, 1.467, 5.748], [-1.452, 1.467, 5.748], [-13.072, 1.467, 5.748], [-11.62, 4.261, 6.349], [-8.715, 4.261, 6.349], [-5.81, 4.261, 6.349], [-2.905, 4.261, 6.349], [-0.0, 4.261, 6.349], [-10.167, 4.24, 7.364], [-7.262, 4.24, 7.364], [-4.357, 4.24, 7.364], [-1.453, 4.24, 7.364], [-13.072, 4.24, 7.364], [-10.167, 1.496, 7.562], [-7.262, 1.496, 7.562], [-4.357, 1.496, 7.562], [-1.453, 1.496, 7.562], [-13.072, 1.496, 7.562], [-11.62, 1.459, 8.522], [-8.715, 1.459, 8.522], [-5.81, 1.459, 8.522], [-2.905, 1.459, 8.522], [-0.0, 1.459, 8.522], [-10.167, 4.338, 9.262], [-7.262, 4.338, 9.262], [-4.357, 4.338, 9.262], [-1.452, 4.338, 9.262], [-13.072, 4.338, 9.262], [-11.619, 5.516, 9.298], [-8.714, 5.516, 9.298], [-5.81, 5.516, 9.298], [-2.905, 5.516, 9.298], [0.0, 5.516, 9.298], [-11.619, 2.982, 9.436], [-8.714, 2.982, 9.436], [-5.81, 2.982, 9.436], [-2.905, 2.982, 9.436], [0.0, 2.982, 9.436], [-10.167, 4.159, 11.19], [-7.274, 4.159, 11.187], [-4.36, 4.177, 11.207], [-1.45, 4.176, 11.212], [-13.058, 4.157, 11.187], [-10.166, 1.632, 11.291], [-7.271, 1.634, 11.307], [-4.36, 1.645, 11.334], [-1.451, 1.643, 11.344], [-13.06, 1.63, 11.306], [-11.616, 2.808, 11.353], [-8.718, 2.81, 11.352], [-5.815, 2.815, 11.362], [-2.905, 2.824, 11.376], [0.007, 2.812, 11.363], [-10.166, 0.085, 12.096], [-7.277, 0.077, 12.102], [-4.36, 0.096, 12.153], [-1.45, 0.092, 12.167], [-13.053, 0.074, 12.104], [-11.6, 0.046, 13.099], [-8.729, 0.044, 13.096], [-5.845, 0.05, 13.098], [-2.912, 0.087, 13.147], [0.043, 0.038, 13.102], [-11.598, 2.899, 13.227], [-8.731, 2.902, 13.224], [-5.848, 2.929, 13.222], [-2.911, 2.964, 13.247], [0.045, 2.918, 13.223], [-10.164, 2.919, 14.226], [-7.284, 2.842, 14.216], [-4.386, 2.957, 14.206], [-1.427, 2.934, 14.194], [-13.045, 2.839, 14.22], [-11.599, 0.054, 14.949], [-8.729, 0.062, 14.945], [-5.835, 0.103, 14.947], [-2.904, 0.152, 15.041], [0.022, 0.09, 14.953], [-10.157, 1.388, 15.105], [-7.321, 1.26, 15.067], [-4.472, 1.414, 15.031], [-1.354, 1.378, 14.987], [-13.009, 1.261, 15.083], [-10.16, 4.488, 15.118], [-7.349, 4.352, 15.123], [-4.417, 4.506, 15.079], [-1.399, 4.477, 15.068], [-12.969, 4.35, 15.125], [-15.024, 4.86, 17.529], [-15.003, 7.721, 17.544], [-17.35, 6.332, 17.611], [-19.701, 4.917, 17.517], [-17.354, 9.208, 17.607], [-19.714, 7.689, 17.521], [-22.126, 6.431, 17.471], [-24.615, 4.858, 17.451], [-22.153, 9.244, 17.464], [-24.625, 7.675, 17.459], [-27.108, 6.472, 17.466], [-27.097, 9.236, 17.473], [-14.132, 6.327, 19.554], [-14.109, 9.146, 19.56], [-16.544, 7.77, 19.613], [-18.977, 6.336, 19.582], [-16.551, 4.981, 19.619], [-18.985, 9.13, 19.594], [-21.391, 7.79, 19.534], [-23.81, 6.334, 19.513], [-21.392, 4.97, 19.53], [-23.804, 9.132, 19.509], [-26.226, 7.786, 19.514], [-26.239, 4.98, 19.516], [-14.936, 4.952, 21.67], [-14.936, 7.758, 21.67], [-17.356, 6.355, 21.67], [-19.777, 4.952, 21.67], [-17.356, 9.161, 21.67], [-19.777, 7.758, 21.67], [-22.198, 6.355, 21.67], [-24.618, 4.952, 21.67], [-22.198, 9.161, 21.67], [-24.618, 7.758, 21.67], [-27.039, 6.355, 21.67], [-27.039, 9.161, 21.67], [-14.129, 6.355, 23.825], [-14.129, 9.161, 23.825], [-16.55, 7.758, 23.825], [-18.97, 6.355, 23.825], [-16.55, 4.952, 23.825], [-18.97, 9.161, 23.825], [-21.391, 7.758, 23.825], [-23.812, 6.355, 23.825], [-21.391, 4.952, 23.825], [-23.812, 9.161, 23.825], [-26.232, 7.758, 23.825], [-26.232, 4.952, 23.825]]}, "run_times": ["search of a film's placings with PET-MAD (148 atoms): 65 s on 16 vCPUs (Intel Xeon).", "r²SCAN+rVV10 relaxation of a slab, 5 runs (48 to 148 atoms): 46 to 737 s each on 16 vCPUs (AMD EPYC, Intel Xeon).", "r²SCAN+rVV10 levels of a slab (148 atoms): 122 s on 16 vCPUs (AMD EPYC)."]}